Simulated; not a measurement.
{"material": "amorphous Al₁O₁.₀₉N₀.₂₇ on GaN", "family": "amorphous insulators on GaN and silicon carbide", "design": {"channel": "GaN", "host": "Al", "guest": null, "share": 0.5, "nitrogen": 0.2}, "what": "one cell of amorphous Al₁O₁.₀₉N₀.₂₇", "formula": "Al55N15O60", "method": "Quenched from the melt with the learned potential PET-MAD, which also gave the vibrations, and relaxed with its cell in r²SCAN (our DFT code). The gap with vibrations is from one snapshot, so its difference from the gap at rest is noisy. A gap is at Γ. It passes over one filled level for every 20 anions, and up to as many empty ones that are spread over fewer than ten atoms. Our DFT code is version 0.2.0, and VASP is version 6.6.1, in our patched build r10. PET-MAD gives forces in two ways, as the gradient of its energy and by a quicker direct prediction, which needn't agree with it. This cell was quenched with the gradient, and the glasses in the method's own check against measurements with the direct forces. The optical permittivity is from r²SCAN in VASP.", "check_against_measurements": {"summary": "Barriers for holes were compared with 18 photoemission values from three groups, mostly of simple oxides on GaN. A change of insulator within one group's values was 0.63 eV off, against 1.03 eV for predicting no change, but among the metal oxides alone it was hardly better than predicting no change. Barriers for electrons failed the same check (1.6 eV off, no better than no change), and oxynitrides, the interface's own dipole and the other properties are unchecked.", "properties": {"barrier for holes": {"bar": "missed, with an error in a change of 0.63 eV, where 0.5 was allowed and predicting no change gives 1.03", "least_change_taken_as_resolved": "0.65 eV"}}, "failed": {"barrier for electrons": "an error in a change of 1.63 eV, against a bar of 0.50 and 1.60 for predicting no change"}}, "known_limit": "Against 12 measured cases on GaN and SiC, ten of this method's conduction edges were within about 0.8 eV, as often high as low. MgO's was about 3 eV too low, and that of an oxide of Al and Ti 1.5 eV too high. So a change in the barrier for electrons between insulators was no better than predicting none.", "caveats": ["By our own rule, a cell is partly crystallised if its cations' strongest Bragg peak is over half a perfect crystal's. Glassy ones have 0.15 to 0.4 of it, and some lie between.", "The hybrid's gaps of these glasses can miss those of real films by about 2 eV either way. Silica's is 9.9 eV against a measured 8.9 (Afanas'ev and Stesmans, 2000), and MgO's barriers on GaN are 2.3 eV for holes and 0.1 for electrons, against a measured 1.2 and 2.8 (Supardan and colleagues, 2019)."], "quench_ps": 13.8, "partly_crystallised": false, "density_g_cm3": 2.99, "optical_permittivity_zz": 3.046, "gap_ev": {"r2scan": 3.671, "hse06": 4.638, "dielectric_dependent_pbe0": 6.072, "dielectric_dependent_pbe0_with_vibrations": 5.818}, "cations": {"Al": {"anions_around": 4.291, "median_bond_angstrom": 1.821}}, "largest_force_left_ev_angstrom": 0.034, "structure_from_learned_potential": {"lattice_angstrom": [[11.389, 0.0, 0.0], [0.0, 11.389, 0.0], [0.0, 0.0, 11.389]], "sites_fractional": [["O", 0.309, 0.947, 0.1638], ["Al", 0.7499, 0.1384, 0.4513], ["Al", 0.3302, 0.3507, 0.7498], ["Al", 0.1475, 0.7812, 0.9386], ["N", 0.372, 0.3887, 0.5968], ["O", 0.2783, 0.1695, 0.003], ["O", 0.8939, 0.1083, 0.38], ["O", 0.464, 0.5888, 0.9322], ["Al", 0.2037, 0.0529, 0.9181], ["O", 0.0883, 0.519, 0.1943], ["Al", 0.0986, 0.37, 0.2954], ["O", 0.0982, 0.3971, 0.9516], ["O", 0.9627, 0.5362, 0.8561], ["Al", 0.9598, 0.1717, 0.8523], ["N", 0.123, 0.5085, 0.6576], ["N", 0.8806, 0.0401, 0.8232], ["O", 0.3851, 0.7909, 0.4178], ["Al", 0.2182, 0.6471, 0.6417], ["Al", 0.7508, 0.1949, 0.993], ["O", 0.2999, 0.7802, 0.9557], ["O", 0.4744, 0.9809, 0.328], ["O", 0.4411, 0.1893, 0.1864], ["Al", 0.7601, 0.5107, 0.64], ["O", 0.1454, 0.7061, 0.3118], ["O", 0.8888, 0.8759, 0.059], ["Al", 0.2415, 0.2104, 0.4081], ["N", 0.8521, 0.4149, 0.531], ["O", 0.5532, 0.7932, 0.5709], ["Al", 0.1203, 0.5011, 0.8237], ["Al", 0.6863, 0.8713, 0.5552], ["Al", 0.0203, 0.4315, 0.0835], ["Al", 0.1287, 0.9261, 0.5323], ["O", 0.7221, 0.6842, 0.0755], ["O", 0.4986, 0.8349, 0.828], ["Al", 0.535, 0.9212, 0.9558], ["O", 0.794, 0.9213, 0.27], ["Al", 0.5178, 0.4609, 0.5554], ["Al", 0.0236, 0.6104, 0.3373], ["N", 0.4475, 0.3138, 0.8741], ["Al", 0.1189, 0.2038, 0.6384], ["O", 0.2401, 0.2249, 0.7315], ["O", 0.3244, 0.6758, 0.1672], ["Al", 0.3469, 0.8079, 0.1026], ["Al", 0.9846, 0.8001, 0.162], ["Al", 0.9316, 0.966, 0.3356], ["O", 0.1775, 0.7826, 0.5676], ["O", 0.1429, 0.2837, 0.5118], ["Al", 0.5993, 0.242, 0.2212], ["O", 0.9674, 0.8144, 0.683], ["Al", 0.6302, 0.9344, 0.3191], ["O", 0.0924, 0.7213, 0.0736], ["O", 0.146, 0.0526, 0.6159], ["O", 0.8473, 0.7625, 0.854], ["Al", 0.4513, 0.2426, 0.5521], ["O", 0.1141, 0.6835, 0.8222], ["Al", 0.153, 0.2585, 0.0182], ["Al", 0.4554, 0.0301, 0.1773], ["Al", 0.3743, 0.9686, 0.447], ["Al", 0.3192, 0.0758, 0.6707], ["Al", 0.182, 0.6422, 0.1756], ["O", 0.865, 0.2785, 0.9254], ["Al", 0.5797, 0.5054, 0.2963], ["O", 0.4755, 0.0532, 0.0091], ["O", 0.0886, 0.3062, 0.1482], ["O", 0.8802, 0.6052, 0.659], ["O", 0.1787, 0.1363, 0.292], ["O", 0.7743, 0.1712, 0.6083], ["O", 0.5813, 0.3194, 0.5256], ["O", 0.6715, 0.1566, 0.8468], ["Al", 0.7803, 0.7931, 0.985], ["Al", 0.4005, 0.4543, 0.9493], ["O", 0.7307, 0.9318, 0.6908], ["N", 0.7424, 0.5253, 0.3041], ["O", 0.4992, 0.8232, 0.0772], ["O", 0.2772, 0.4678, 0.8434], ["Al", 0.3749, 0.3418, 0.2305], ["O", 0.9929, 0.654, 0.4799], ["O", 0.3628, 0.3727, 0.0783], ["O", 0.5371, 0.5683, 0.1679], ["O", 0.4763, 0.1526, 0.6839], ["N", 0.9052, 0.683, 0.2442], ["N", 0.2608, 0.3614, 0.3393], ["N", 0.7244, 0.2439, 0.3261], ["O", 0.5197, 0.365, 0.2796], ["O", 0.7878, 0.4002, 0.7559], ["Al", 0.9251, 0.7749, 0.5382], ["O", 0.221, 0.931, 0.4022], ["Al", 0.2452, 0.7334, 0.4294], ["N", 0.7792, 0.7678, 0.4887], ["Al", 0.5181, 0.7185, 0.4309], ["Al", 0.8081, 0.5766, 0.1609], ["O", 0.2691, 0.5939, 0.4983], ["O", 0.6307, 0.2539, 0.0684], ["Al", 0.754, 0.0798, 0.7363], ["O", 0.3503, 0.7028, 0.7176], ["O", 0.0682, 0.4746, 0.4124], ["O", 0.2953, 0.0091, 0.8088], ["O", 0.6879, 0.9173, 0.9893], ["O", 0.5175, 0.5617, 0.4297], ["Al", 0.8538, 0.303, 0.6451], ["Al", 0.9904, 0.5165, 0.5565], ["Al", 0.5797, 0.7093, 0.1541], ["O", 0.871, 0.4748, 0.0559], ["Al", 0.869, 0.8949, 0.7678], ["O", 0.9856, 0.2453, 0.7122], ["Al", 0.4426, 0.8253, 0.6758], ["Al", 0.956, 0.6735, 0.7749], ["Al", 0.1852, 0.9902, 0.259], ["N", 0.3523, 0.1324, 0.4917], ["N", 0.6162, 0.7669, 0.305], ["N", 0.0681, 0.1383, 0.9582], ["Al", 0.8656, 0.1984, 0.2505], ["Al", 0.2317, 0.4368, 0.5036], ["O", 0.6725, 0.0009, 0.4607], ["N", 0.0374, 0.9478, 0.2089], ["Al", 0.9926, 0.0171, 0.0493], ["N", 0.849, 0.1138, 0.1042], ["Al", 0.7662, 0.7009, 0.3473], ["Al", 0.7592, 0.9818, 0.127], ["Al", 0.4265, 0.2173, 0.0191], ["O", 0.9889, 0.9026, 0.4657], ["Al", 0.5435, 0.2222, 0.798], ["Al", 0.861, 0.4291, 0.893], ["O", 0.3764, 0.9407, 0.6041], ["O", 0.6143, 0.5375, 0.6438], ["Al", 0.4049, 0.7066, 0.8651], ["Al", 0.8061, 0.39, 0.3741], ["O", 0.1094, 0.9271, 0.9615], ["O", 0.6213, 0.0306, 0.1895], ["O", 0.9335, 0.3368, 0.2886]]}, "structure_after_r2scan": {"lattice_angstrom": [[11.627, 0.018, -0.004], [0.018, 11.258, -0.164], [-0.004, -0.164, 11.262]], "sites_fractional": [["O", 0.3055, 0.9484, 0.1635], ["Al", 0.7477, 0.1431, 0.452], ["Al", 0.3328, 0.3542, 0.7559], ["Al", 0.1512, 0.779, 0.9364], ["N", 0.3777, 0.3906, 0.6032], ["O", 0.2739, 0.1669, 0.0016], ["O", 0.8906, 0.1095, 0.3812], ["O", 0.4675, 0.5911, 0.9315], ["Al", 0.1991, 0.0469, 0.9171], ["O", 0.0874, 0.5191, 0.1934], ["Al", 0.1041, 0.3654, 0.2958], ["O", 0.0923, 0.3939, 0.9486], ["O", 0.9689, 0.5422, 0.8572], ["Al", 0.9605, 0.1703, 0.8503], ["N", 0.1265, 0.5045, 0.6551], ["N", 0.8748, 0.0418, 0.826], ["O", 0.3833, 0.7872, 0.4135], ["Al", 0.2133, 0.6515, 0.6461], ["Al", 0.7559, 0.1982, 0.9914], ["O", 0.3004, 0.7791, 0.9537], ["O", 0.4731, 0.9778, 0.3245], ["O", 0.4388, 0.1904, 0.1843], ["Al", 0.7661, 0.5113, 0.639], ["O", 0.1456, 0.705, 0.3122], ["O", 0.8885, 0.8713, 0.055], ["Al", 0.2437, 0.2114, 0.4103], ["N", 0.8561, 0.4125, 0.5275], ["O", 0.5523, 0.7943, 0.5682], ["Al", 0.1214, 0.5, 0.8235], ["Al", 0.6831, 0.8729, 0.5544], ["Al", 0.0178, 0.4251, 0.0873], ["Al", 0.1281, 0.928, 0.53], ["O", 0.7198, 0.68, 0.0751], ["O", 0.4973, 0.8336, 0.8271], ["Al", 0.5355, 0.919, 0.957], ["O", 0.7899, 0.9237, 0.2676], ["Al", 0.5226, 0.4586, 0.5589], ["Al", 0.0241, 0.6095, 0.3349], ["N", 0.4456, 0.3156, 0.881], ["Al", 0.1226, 0.2083, 0.642], ["O", 0.2418, 0.2289, 0.7359], ["O", 0.3206, 0.6714, 0.161], ["Al", 0.3465, 0.8061, 0.1029], ["Al", 0.9839, 0.7973, 0.1565], ["Al", 0.9278, 0.9646, 0.3354], ["O", 0.1768, 0.786, 0.5688], ["O", 0.1485, 0.2864, 0.5157], ["Al", 0.6036, 0.2359, 0.2204], ["O", 0.9649, 0.818, 0.6859], ["Al", 0.628, 0.9375, 0.3184], ["O", 0.0938, 0.7177, 0.0694], ["O", 0.1492, 0.0555, 0.6165], ["O", 0.8405, 0.7589, 0.85], ["Al", 0.451, 0.2393, 0.5564], ["O", 0.1179, 0.6864, 0.8123], ["Al", 0.1517, 0.2573, 0.0122], ["Al", 0.4528, 0.0305, 0.1759], ["Al", 0.3725, 0.966, 0.4436], ["Al", 0.3169, 0.0752, 0.6726], ["Al", 0.1809, 0.6403, 0.1733], ["O", 0.8679, 0.2795, 0.9237], ["Al", 0.5825, 0.503, 0.2952], ["O", 0.4739, 0.0529, 0.0083], ["O", 0.0955, 0.3042, 0.147], ["O", 0.8863, 0.6035, 0.6568], ["O", 0.1702, 0.1377, 0.2983], ["O", 0.7783, 0.1722, 0.6097], ["O", 0.5807, 0.3112, 0.5315], ["O", 0.6705, 0.162, 0.8464], ["Al", 0.7781, 0.7889, 0.9853], ["Al", 0.401, 0.4593, 0.9599], ["O", 0.7258, 0.9334, 0.6929], ["N", 0.7421, 0.5273, 0.3016], ["O", 0.4969, 0.8237, 0.0808], ["O", 0.2757, 0.4723, 0.853], ["Al", 0.379, 0.3433, 0.2367], ["O", 0.9946, 0.6557, 0.48], ["O", 0.3594, 0.3758, 0.085], ["O", 0.5329, 0.5664, 0.1695], ["O", 0.4707, 0.1498, 0.6892], ["N", 0.9053, 0.6837, 0.243], ["N", 0.2635, 0.3624, 0.3438], ["N", 0.7272, 0.2466, 0.3264], ["O", 0.5233, 0.3613, 0.2826], ["O", 0.7966, 0.4042, 0.7554], ["Al", 0.9256, 0.7787, 0.5379], ["O", 0.2206, 0.9296, 0.4003], ["Al", 0.2451, 0.7318, 0.4302], ["N", 0.782, 0.7719, 0.4898], ["Al", 0.5156, 0.7176, 0.4276], ["Al", 0.809, 0.5756, 0.1592], ["O", 0.2668, 0.5941, 0.5004], ["O", 0.6429, 0.2592, 0.0723], ["Al", 0.7533, 0.0834, 0.7365], ["O", 0.3503, 0.7029, 0.7144], ["O", 0.0638, 0.4724, 0.4087], ["O", 0.291, 0.004, 0.8073], ["O", 0.6851, 0.9136, 0.9932], ["O", 0.5203, 0.5597, 0.4316], ["Al", 0.8597, 0.3033, 0.6437], ["Al", 0.9933, 0.5153, 0.5534], ["Al", 0.5793, 0.7066, 0.1523], ["O", 0.8748, 0.4754, 0.0538], ["Al", 0.8603, 0.8939, 0.7693], ["O", 0.9882, 0.2451, 0.7115], ["Al", 0.4412, 0.8258, 0.6737], ["Al", 0.9576, 0.6764, 0.7739], ["Al", 0.1801, 0.9902, 0.2588], ["N", 0.3525, 0.1314, 0.4903], ["N", 0.6164, 0.7677, 0.3057], ["N", 0.0667, 0.135, 0.9554], ["Al", 0.8647, 0.1971, 0.2495], ["Al", 0.2365, 0.4365, 0.513], ["O", 0.6691, 0.0049, 0.4616], ["N", 0.034, 0.9472, 0.2081], ["Al", 0.9896, 0.0155, 0.047], ["N", 0.8503, 0.1128, 0.1013], ["Al", 0.7654, 0.7029, 0.3469], ["Al", 0.7565, 0.9856, 0.1268], ["Al", 0.4152, 0.2181, 0.0199], ["O", 0.9899, 0.905, 0.4653], ["Al", 0.5404, 0.2211, 0.8036], ["Al", 0.8704, 0.4317, 0.8918], ["O", 0.376, 0.9401, 0.6013], ["O", 0.6228, 0.5368, 0.6436], ["Al", 0.405, 0.7052, 0.8619], ["Al", 0.8091, 0.392, 0.3693], ["O", 0.1073, 0.9233, 0.961], ["O", 0.6207, 0.0417, 0.1931], ["O", 0.9328, 0.3384, 0.2773]]}, "run_times": ["r²SCAN and HSE06 on the channel's crystal in our DFT code (4 atoms): 11 s on 16 vCPUs (Intel Xeon).", "melt and quench of the insulator on the channel with PET-MAD, 10 runs (311 atoms): 803 to 2,347 s each on 16 vCPUs (AMD EPYC, Intel Xeon).", "r²SCAN relaxation of the stack in our DFT code, 10 runs (401 atoms): 290 to 857 s each on 16 vCPUs (AMD EPYC, Intel Xeon).", "melt, quench and vibrations of the glass with PET-MAD, on its energy's gradient, 6 runs (130 atoms): 3,386 to 4,934 s each on 4 vCPUs (Intel Xeon).", "r²SCAN relaxation of the glass in our DFT code, 6 runs (130 atoms): 61 to 313 s each on 16 vCPUs (AMD EPYC, Intel Xeon).", "levels of the glass in our DFT code, once with HSE06 and twice with dielectric-dependent PBE0, 6 runs (130 atoms): 132 to 241 s each on 16 vCPUs (AMD EPYC)."]}